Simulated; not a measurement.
{"formula": "K2Sn2Se5", "space_group": "C2/c", "property": "electric field gradients and quadrupole couplings", "method": {"name": "r²SCAN+rVV10", "program": "dft", "known_error": "In our tests on 74 crystals, 83 quadrupole couplings of various elements lay typically 10% from the measured ones, and within 25% four times in five, though small ones can be far off."}, "notes": ["The gradients are for atoms at rest. Vzz is the tensor's principal value of largest size. A coupling is the size of eQVzz/h, for the isotope's tabulated quadrupole moment Q (Stone, IAEA, INDC(NDS)-0833, 2021). A site's number counts its element's sites in the structure's order.", "Spin–orbit coupling is left out, which can move the gradients at and beside Sn. In our tests it moved some heavy elements' by next to nothing, and Bi's in Bi₂Se₃ by over half.", "The remaining notes are on the crystal's structure and ground state.", "The gap in r²SCAN+rVV10 is typically 20 to 30% too narrow, by our tests."], "caution": "Some of these results are doubtful; see the notes after them.", "structure": {"cell": {"a": 11.564, "b": 8.068, "c": 12.033, "beta": 108.19}, "sites": [["K", "8f", 0.2331, 0.1656, 0.3193], ["Sn", "8f", 0.0946, 0.3453, 0.941], ["Se", "4e", 0, 0.8282, 0.25], ["Se", "8f", 0.0205, 0.3622, 0.1219], ["Se", "8f", 0.1948, 0.042, 0.0394]], "relaxed_in": "r²SCAN+rVV10", "starting_structure": "a calculated one from the Materials Project"}, "values": {"sites": {"K": {"Vzz_1e21_V_per_m2": -1.12, "asymmetry": 0.66, "Vzz_axis": "at 48° to its shortest bond (to Se)", "isotope": "39K", "quadrupole_coupling_size_MHz": 1.63, "highest_NQR_line_MHz": 0.873}, "Sn": {"Vzz_1e21_V_per_m2": -5.63, "asymmetry": 0.91}, "Se1": {"Vzz_1e21_V_per_m2": -30.8, "asymmetry": 0.79}, "Se2": {"Vzz_1e21_V_per_m2": 27.1, "asymmetry": 0.83}, "Se3": {"Vzz_1e21_V_per_m2": 27.0, "asymmetry": 0.94}}}, "ground_state": {"method": "r²SCAN+rVV10", "program": "dft", "energy_above_hull_meV_per_atom": 0, "magnetic_order": "none"}, "notes_on_the_results": {"notes": ["Where the asymmetry is near 1, Vzz's sign and axis say little."]}, "run_times": {"this_property": ["r²SCAN+rVV10 single point with electric field gradients (18 atoms, 72 k-points): 18 s on 16 vCPUs (AMD EPYC)."]}}